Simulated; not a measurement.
{"step": "Mo(HF)(NH)F2* → Mo(NH)F2* + HF*", "face": "β-Mo₂N(001)", "about": "Part of a network of reactions for the thermal atomic layer deposition of Mo2N on itself. The slab was cut from the crystal at rev-vdW-DF2's lattice (a = 4.244, c = 7.987 Å), and is 10.3 Å thick, with its lowest 67% of atoms held and Mo and N outermost. In rev-vdW-DF2 it had the lowest surface energy of 12 endings with the film's own formula, of 8 low-index faces that aren't polar, each in its smallest cell. In rev-vdW-DF2's tests of this slab with Cl, CO and an adatom, a finer k-mesh than the energies' moved an energy of adsorption by up to 0.03 eV (1.3%), a wider cell (where the site was the same) by 0.01 eV (0.4%), and more held layers by 0.01 eV (0.6%), where the percentages are of those energies' mean size. In rev-vdW-DF2 3.5% of the bulk crystal's phonon modes are imaginary, down to 125i cm⁻¹, so it may distort, though this slab didn't. By that functional's static energies this ending would take up more N wherever the film is stable, so a lone fragment here binds to a face that would probably be partly covered. Vibrations are taken on a rigid slab, so by the reduced mass the stretch of a bond to one of its N, other than H's, can be a quarter or more too low. The film is taken to be this form of the crystal, though it may grow in another, or be amorphous.", "method": "Plane-wave PAW DFT in our DFT code. rev-vdW-DF2 made the structures and vibrations, from starts that learned potentials proposed, and r²SCAN+rVV10, optB88-vdW and RPBE are single points on those structures. optB88-vdW is close kin to rev-vdW-DF2, so their agreement shows little, and RPBE has no dispersion, so it binds large fragments too weakly. A star marks what is adsorbed. Each fragment is alone in its cell on a clean face, where a film that grows is crowded and rough. Energies are electronic, with no zero-point energy unless they say so. The slab is Mo72N36, with its lowest 72 atoms held, in a cell of 1.08 nm² by 27.5 Å, with a dipole correction. Its k-mesh is 2×2 shifted for structures and 3×3 shifted for energies, which are extrapolated from a Gaussian smearing of 0.2 eV. Each energy had a search for lower electronic states. rev-vdW-DF2's also tested for a magnet, and the other methods have spin only where it found one. Wavenumbers are with the slab held still, so by the reduced mass the stretch of a bond to one of its atoms is too low, by up to about half where that atom is much the lighter. Reactants and products are each at their lowest found, and apart, from runs that aren't among those timed here. Atoms count as bonded within 1.22 times the sum of their covalent radii plus 0.1 Å, and hollows of different stacking aren't told apart.", "search": "The learned potential PET-MAD began 18 scans and 40 guesses with the bonds half made, and refined the lowest, which it also tried at 24 other places. Another learned potential climbed from 32 copies of the lowest tops. DFT tried 3 of the lowest paths, and a lower one may exist. Moves between sites and conformers are taken to be faster than the step. One calculator jumped between all these structures, which is the likely cause of any warning on its trajectory's energy.", "known_errors": ["Against 15 barriers of small molecules on Ru, Rh, Ir and NiAl, derived from measurements (three are those of functionals that match molecular beams, one of them RPBE), the mean absolute error was 0.41 eV (46% of the mean size) in rev-vdW-DF2, 0.50 (55%) in r²SCAN+rVV10, 0.35 (39%) in optB88-vdW and 0.16 (18%) in RPBE. On average rev-vdW-DF2 put the 7 from the gas 0.56 eV (77%) too low, the 5 splittings on the surface 0.29 eV (31%) too low and the 3 recombinations 0.28 eV (22%) too high. In rev-vdW-DF2, 29 differences between them of over 0.2 eV (0.87 on average) were 58% off, and 86% had the right sign. So rev-vdW-DF2 missed our pass mark (0.2 eV and 25%, with differences under 50% off and 85% right in sign). RPBE met it. Trends between faces are barely tested. No measured case had a halogen, a precursor or a large ligand, or was on Mo or a silicide.", "In all 26 whole reactions that were checked against tabulated enthalpies (of metal halides, carbonyls and RuO₄), all four methods put the way from the gaseous precursor to the film too far uphill, by a mean 1.6 to 1.9 eV a molecule (47% to 57% of the mean size). Their spread doesn't show this error, and how it's shared among the steps is unknown.", "A random 162 steps were searched again on PET-MAD alone, about three times as hard and from another seed. In rev-vdW-DF2 its top was over 0.1 eV lower (about 14% of a typical barrier) in 24, and that much higher in 11. Only 10 of the lower ones were converged saddles that lead to the products, and those were at most 0.5 eV lower.", "As a test of the program alone, VASP made r²SCAN+rVV10 single points on the same structures for 1099 steps of smaller fragments without spin. Its barriers differed from our DFT code's by a mean 0.004 eV (0.6% of their mean size), and by at most 0.03."], "outcome": "The top is a saddle that was converged on DFT's forces, with a negative curvature along its mode. DFT relaxations from its two sides gave the structures before and after it. Those could stop at 0.05 eV/Å, so either may be a shelf and no true minimum.", "top_above_the_reactants_eV": {"r²SCAN+rVV10": 0.56, "optB88-vdW": 0.37, "RPBE": 0.33}, "reaction_energy_eV": {"rev-vdW-DF2": -0.42, "r²SCAN+rVV10": -0.35, "optB88-vdW": -0.36, "RPBE": -0.51, "range": "0.16 eV, 39% of their mean size (0.07 eV without RPBE)", "signs": "agree"}, "rates": {"about": "By transition-state theory, at kT/h over the highest in free energy of the top and the two sides, with no tunnelling, diffusion or count of equivalent paths. Where two fragments meet, a constant is per site, and is to be multiplied by both coverages. The adsorbate's atoms vibrate harmonically on a rigid slab, with imaginary modes and those under 50 cm⁻¹ raised to that, which understates the entropy of what is loosely bound.", "°C": [200, 300, 400], "forward": {"rev-vdW-DF2_zero_point_change_to_the_top_eV": -0.05, "rev-vdW-DF2_prefactor_over_the_top_at_300_°C_per_s": "1.3e+13", "log10_rate_constant_per_s": {"rev-vdW-DF2": [9.3, 10.1, 10.6], "r²SCAN+rVV10": [7.6, 8.6, 9.4], "optB88-vdW": [9.6, 10.3, 10.8], "RPBE": [10.1, 10.7, 11.1], "range": [2.5, 2.1, 1.7], "range_without_RPBE": [2.0, 1.7, 1.4]}}, "backward": {"rev-vdW-DF2_zero_point_change_to_the_top_eV": -0.01, "rev-vdW-DF2_prefactor_over_the_top_at_300_°C_per_s": "3.8e+12", "log10_rate_constant_per_s": {"rev-vdW-DF2": [3.9, 5.5, 6.5], "r²SCAN+rVV10": [2.9, 4.6, 5.8], "optB88-vdW": [4.8, 6.2, 7.1], "RPBE": [3.7, 5.3, 6.4], "range": [1.9, 1.6, 1.3], "range_without_RPBE": [1.9, 1.6, 1.3]}}}, "in_rev-vdW-DF2": {"apart": {"Mo(HF)(NH)F2*": "Mo to 4 Mo and 1 N; F to 1 Mo; N to 2 Mo", "Mo(NH)F2*": "Mo to 4 Mo; F to 1 Mo; N to 1 Mo", "HF*": "F to 1 Mo"}, "along_the_path": {"before": {"eV_against_the_top_on_the_structures_mesh": -0.11, "parting_Mo1–F2_Å": 2.34, "bonded": "Mo to 3 Mo; F to 1 Mo; N to 2 Mo"}, "top": {"eV_against_the_top_on_the_structures_mesh": 0.0, "parting_Mo1–F2_Å": 2.88, "bonded": "Mo to 3 Mo; F to 1 Mo; N to 2 Mo"}, "after": {"eV_against_the_top_on_the_structures_mesh": -0.19, "parting_Mo1–F2_Å": 3.6, "bonded": "Mo to 3 Mo; F to 1 Mo (×2); N to 2 Mo"}}, "at_the_top": {"bonds_to_the_slab_Å": {"Mo1–Mo(s)": [2.33, 3.08, 3.14], "F5–Mo(s)": [2.18], "N6–Mo(s)": [2.16, 2.24]}, "own_bonds_Å": {"F2–H3": 0.98, "Mo1–F4": 1.89, "Mo1–F5": 2.01, "Mo1–N6": 1.94, "N6–H7": 1.03}, "bader_charge_e": -0.91, "bader_charges_e": {"Mo1": 1.45, "F2": -0.75, "H3": 0.58, "F4": -0.64, "F5": -0.69, "N6": -1.22, "H7": 0.36}, "work_function_eV": {"clean": 4.15, "with_it": 4.49}, "d_band_centre_of_the_bonded_atoms_when_clean_eV": -0.3, "largest_move_of_a_slab_atom_Å": 0.22, "wavenumbers_cm-1": "92i 67 90 104 119 134 156 194 212 257 288 399 408 461 545 582 619 718 869 2988 3279", "structure_Å": "Mo1 0.00 0.00 1.86; F2 -1.06 -2.62 2.45; H3 -1.63 -2.28 1.73; F4 -1.54 0.24 2.92; F5 1.79 -0.92 1.90; N6 0.79 1.71 1.39; H7 0.88 2.36 2.19; Mo(s) -0.76 -0.75 -0.21; Mo(s) -0.71 2.16 -0.22; Mo(s) 2.20 -0.79 -0.24; Mo(s) 2.08 2.17 -0.28"}}, "run_times": ["a search for a fragment's poses with the learned potential PET-MAD (115 atoms): 924 s on 16 vCPUs (AMD EPYC).", "a search for a step's saddles with the learned potential PET-MAD (115 atoms): 2,818 s on 16 vCPUs (Intel Xeon).", "rev-vdW-DF2 search for a saddle and its ends in our DFT code, with the learned potential PET-MAD choosing the steps, 3 runs (115 atoms): 1,643 to 4,852 s each on 16 vCPUs (AMD EPYC, Intel Xeon).", "rev-vdW-DF2 relaxation of a slab in our DFT code (108 atoms): 56 s on 16 vCPUs (AMD EPYC).", "rev-vdW-DF2 single point on a slab in our DFT code, with a search for lower electronic states, 3 runs (108 to 115 atoms): 31 to 1,487 s each on 16 vCPUs (AMD EPYC, Intel Xeon).", "r²SCAN+rVV10 single point on a slab in our DFT code, with a search for lower electronic states, 2 runs (108 to 115 atoms): 227 to 1,453 s each on 16 vCPUs (AMD EPYC, Intel Xeon).", "optB88-vdW single point on a slab in our DFT code, with a search for lower electronic states, 2 runs (108 to 115 atoms): 95 to 357 s each on 16 vCPUs (Intel Xeon).", "RPBE single point on a slab in our DFT code, with a search for lower electronic states, 2 runs (108 to 115 atoms): 122 to 154 s each on 16 vCPUs (Intel Xeon).", "searches for saddles and their ends with a learned potential, and not DFT (115 atoms): 36 s on one shared H100.", "rev-vdW-DF2 relaxation of a held top in our DFT code, with the learned potential PET-MAD choosing the steps (115 atoms): 210 s on 16 vCPUs (Intel Xeon).", "rev-vdW-DF2 force constants of an adsorbate by finite differences in our DFT code, 2 runs (115 atoms): 366 to 440 s each on 16 vCPUs (AMD EPYC)."]}